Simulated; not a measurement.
{"formula": "Mn2Zn6Al", "space_group": "Fmmm", "property": "magnetocrystalline anisotropy and orbital moments", "method": {"name": "r²SCAN with spin–orbit coupling, in the projected form, by second variation, summed by tetrahedra", "program": "dft", "known_error": "On 20 ferromagnetic metals in our tests, given their measured structures and orders, it had the measured easy direction for 16 and the anisotropy constant within a factor of two for 10, but another order can reverse its sign. r²SCAN has no unique form for spins that can tilt. On 60 random magnets with small cells, in the DFT code but with smearing, older PAW data and coarser k-meshes, the spin–orbit part in its multicollinear form, which we trust less, differed from the projected form's by a median of 21%, and had the other sign for 6. In the projected form, second variation came within 10% of self-consistent runs for 56 of the 58 of those that had both."}, "notes": ["In the calculated order, spins are parallel out to 5.35 Å, and opposed in all of the Mn–Mn pairs at 6.02 Å and in 1/4 at 6.07 Å. The real crystal's pattern can be another.", "The anisotropy is for 0 K, and includes the dipolar energy. We haven't tested the orbital moments against measurements.", "An element's sites are numbered as they come in the structure.", "The remaining notes are on the crystal's structure and ground state.", "r²SCAN can give a metal moments that are too large, or that the real one lacks, and can choose the wrong order."], "values": {"anisotropy_constant_MJ_per_m3": 0.0092, "anisotropy_energy_meV_per_magnetic_atom": 0.0036, "easy_axis": "b", "hard_axis": "c", "direction_is_clear_of_the_k_point_error": true, "orbital_moments_μB": {"spins along b": {"Mn": 0.009}, "spins along a": {"Mn": 0.01}}}, "structure": {"cell": {"a": 3.823, "b": 11.531, "c": 11.425}, "sites": [["Mn", "8h", 0, 0.3378, 0], ["Zn", "8i", 0, 0, 0.33], ["Zn", "16m", 0, 0.1684, 0.1662], ["Al", "4a", 0, 0, 0]], "relaxed_in": "r²SCAN", "starting_structure": "a calculated one from the Alexandria database"}, "ground_state": {"method": "r²SCAN", "program": "dft", "energy_above_hull_meV_per_atom": 28, "magnetic_order": "antiferromagnetic"}, "notes_on_the_results": {"notes": ["Spin–orbit coupling is added to the collinear state by second variation. In r²SCAN the spin moments within atomic spheres are Mn ±3.47, Zn1 ±0.04, Zn2 ±0.05, Al ±0.08 μB.", "The easiest direction is b. Spins along a cost 0.0036 meV per magnetic atom more, and along c, the hardest, 0.0241. The barrier between the first two is K = 0.0092 MJ/m³, to within about 0.0028 from the k-points and how they are summed.", "In meV per magnetic atom, the energy along a less that along b is made of +0.0091 from spin–orbit coupling in second variation with smearing, +0.0004 from removing the smearing and −0.0059 from the dipolar fields between the atoms (without a sample's shape). Half the change in each element's spin–orbit energy is Mn +0.0068, Zn +0.0019, Al +0.0003. That splits what two elements cause together equally between them, and would add up to the first part if second order were exact.", "Orbital moments are means over a site's atoms, projected on orthogonalised (Löwdin) atomic orbitals, in second variation, and positive where parallel to the atom's spin.", "The dipolar part is summed over the spin density of the run without spin–orbit coupling. It leaves out each atom's field on itself, taking an atom to be all the points that lie nearest to it. With touching spheres as the atoms, it would be −0.0062 meV per magnetic atom, in place of −0.0059.", "In its projected form, r²SCAN sees the spin density only along the direction that is being tested, so a tilt of the spins away from that direction has no exchange field.", "The finest k-mesh has 1,536 points. The directions' energies are summed on it by tetrahedra, which have no smearing but converge more slowly with the k-mesh. The density, the spin and orbital moments and the elements' shares have a Gaussian smearing of 0.1 eV. The PAW data and the cutoff, of 528 eV, are the defaults of the DFT code."]}, "run_times": {"this_property": ["r²SCAN single point (18 atoms, 192 k-points, spin-polarised): 33 s on 8 vCPUs (Intel Xeon).", "NumPy and SciPy, dipolar sum over the spin density: 9 s on 8 vCPUs (Intel Xeon).", "r²SCAN single point with force-theorem magnetic anisotropy, continued from the converged state, 2 runs (18 atoms, 192 k-points, spin-polarised): 3.4 min and 13 min (1,536-point k-mesh for the non-self-consistent bands) on 8 vCPUs (Intel Xeon).", "Together these used 2.2 vCPU-hours."]}}